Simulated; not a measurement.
{"formula": "Cs2SnS3", "space_group": "C2/m", "property": "spin–orbit splittings at the band edges", "method": {"name": "r²SCAN with spin–orbit coupling", "program": "dft", "known_error": "In our tests on 11 semiconductors with no atom heavier than tellurium, r²SCAN's split-off energies were typically 5% under the measured ones (in Carrier and Wei, arXiv:cond-mat/0403409), while its gaps are usually too narrow, and its spin splittings have had only one test against measurement (Sakano et al., arXiv:1205.3005)."}, "notes": ["The bands, and so the gap, were made self-consistent with spin–orbit coupling, with no atom moved.", "The crystal has an inversion, which with time reversal keeps every level twofold, so no band's spins are split.", "The remaining notes are on the crystal's structure and ground state.", "The gap in r²SCAN+rVV10 is typically 20 to 30% too narrow, by our tests."], "values": {"r²SCAN_gap_without_the_coupling_eV": 2.88, "r²SCAN_gap_with_the_coupling_eV": 2.88, "valence_top_at": "Γ", "conduction_bottom_at": "Γ", "valence_spin_splitting_meV": 0, "valence_spin_splitting_coefficient_α_eV_Å": 0, "conduction_spin_splitting_meV": 0, "conduction_spin_splitting_coefficient_α_eV_Å": 0}, "structure": {"cell": {"a": 14.172, "b": 7.244, "c": 10.157, "beta": 124.76}, "sites": [["Cs", "4i", 0.0808, 0, 0.3609], ["Cs", "4i", 0.307, 0, 0.1848], ["Sn", "4i", 0.3787, 0, 0.811], ["S", "4g", 0, 0.25, 0], ["S", "4i", 0.1995, 0, 0.7726], ["S", "4i", 0.3862, 0, 0.5869]], "relaxed_in": "r²SCAN+rVV10", "starting_structure": "a calculated one, made by putting other elements into a structure from the Materials Project or the Crystallography Open Database and relaxing it with the learned potential PET-OMat"}, "ground_state": {"method": "r²SCAN+rVV10", "program": "dft", "energy_above_hull_meV_per_atom": 0, "magnetic_order": "none"}, "notes_on_the_results": {"notes": ["Without the coupling, neither edge is a threefold level that lies clear of the other bands, so no split-off energy is given."]}, "run_times": {"this_property": ["r²SCAN single point, 2 runs (12 atoms): 10 s (30 k-points) and 12 s (100 k-points) on 4 vCPUs.", "r²SCAN single point with band energies (12 atoms, 30 k-points, bands at 65 k-points): 9 s on 16 vCPUs (AMD EPYC).", "r²SCAN single point with band energies (12 atoms, 30 k-points, bands at 5 k-points): 7 s on 4 vCPUs (AMD EPYC).", "r²SCAN+SOC single point with band energies (12 atoms, 30 k-points, with a search for the band edges over many further k-points): 9 s on 16 vCPUs (AMD EPYC).", "Together these used 6.7 vCPU-minutes."]}}